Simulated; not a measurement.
{"molecule": "GeMe3(CH2tBu)", "what": "How trimethyl(neopentyl)germane ionises, takes up an electron and breaks into ions, in the gas", "formula": "C8H20Ge", "ligands": {"Me": "methyl", "CH2tBu": "neopentyl"}, "about": "Each species is calculated as one molecule in vacuum, in its lowest form found. Molecules are chosen to fill series, and some have never been made.", "series": ["The ions of MMe3(CH2tBu), in the gas", "The ions of GeMe3X, in the gas", "Ions by the loss of Me from MMe3(CH2tBu), in the gas", "Ions by the loss of Me from GeMe3X, in the gas", "Ions by the loss of CH2tBu from MMe3(CH2tBu), in the gas", "Ions by the loss of X from GeMe3X, in the gas"], "method": {"program": "PySCF 2.15.1, with density fitting. Our own code converges most of its orbitals, by direct minimisation, moves the atoms, and does some of its sums in a faster order.", "structures": "Relaxed in ωB97X-D3(BJ) and def2-TZVP (def2-SVP on C and H past 12 atoms), with core potentials beyond Kr, and with diffuse s and p functions for an anion. Differences of its forces gave the harmonic vibrations. Hirshfeld's charges and spins rest on spherical, spin-restricted Hartree–Fock atoms in their ground configurations, with fractional fillings.", "search": "A neutral's shapes, conformers and spins were searched with the learned potential OrbMol-v2, and then with DFT. Each ion was relaxed in its likely spins, first in def2-SVP, from the neutral's structure, from forms that the potential proposed and, with up to 8 atoms, from stretched and bent ones. It's the lowest form that any start reached, even if its bonds changed. Other isomers weren't searched for, and may lie lower.", "energies": "Differences of single points on those structures, with all electrons and scalar relativity (X2C), in x2c-TZVPPall with diffuse s, p and d functions (on H, x2c-TZVPall with a diffuse s). Each electronic state is the lowest found in ωB97X-D3(BJ), and the other methods start from it. Open shells are unrestricted, and so is a singlet where that was found to lower it. The main method is ωB97M-V, whose VV10 term is added after convergence, and B2GP-PLYP is a double hybrid. Each species has the spin that is lowest in ωB97M-V, unless all three other functionals put another lower. PBE0, and r²SCAN more so, tend to spread a hole or an extra electron too widely, which makes such ions too stable. An anion counts only if it holds its electron, in ωB97M-V and at its own structure, since the energy of one that doesn't depends on the basis.", "shared_terms": "Every method's value includes the same spin–orbit shift, from two-component X2C with Boettger's screening, in a split-valence basis, with 30% exact and 70% non-collinear Slater exchange, whose spin part is scaled where a transition metal's spin would otherwise change. In tests that scaling itself lowered a state by up to 0.14 eV (2% of an ionisation energy), and which states had it isn't recorded. The shift can also miss much of a degenerate level's lowering, which matters most in small radicals of heavy metals. Adiabatic values and thresholds are for 0 K, with the same unscaled zero-point energies. Vertical ones have none. An affinity is positive where the anion lies below the neutral.", "neutrals_whose_search_was_refined_in_PBE0-D3(BJ)_in_dft": ["GeMe3(CH2tBu)", "CH3", "GeMe3", "CH2tBu"]}, "checks_against_measurements": ["On 58 measured vertical ionisation energies of main-group molecules (all closed-shell, and mostly halides, hydrides and organics), ωB97M-V is off by a mean of 0.14 eV (1.3%), which passes the limit of 3% that was set beforehand, as do its trends. It had no case like this one, so this counts as unchecked.", "On 34 measured adiabatic ionisation energies of main-group molecules (mostly small hydrides, halides and alkyls, and none of Ga, In, Sn or Zn), ωB97M-V is off by a mean of 0.16 eV (1.6%), which passes the limit of 3% that was set beforehand, as do its trends. It had no case like this one, so this counts as unchecked.", "On 16 measured thresholds of dissociative ionisation (of halomethanes, three hydrides and three carbonyls), ωB97M-V is off by a mean of 0.25 eV (2.1%), which passes the limit of 3% that was set beforehand, as do its trends. It had no case like this one, so this counts as unchecked.", "Vertical affinities and the other thresholds have no check of their own."], "check_of_the_search": "120 of these molecules, of up to 25 atoms, were drawn at random and calculated again from other starts, with twice the search. Of 63 main-group ones, 59 kept their ionisation energies and adiabatic affinity within 0.05 eV (about 0.5% of an ionisation energy), and in 1 a value changed by over 0.2 eV or only one search found the ion. Of 57 with a transition metal, 54 kept their ionisation energies and adiabatic affinity within 0.05 eV (about 0.5% of an ionisation energy), and in none a value changed by over 0.2 eV or only one search found the ion.", "check_in_a_second_code": "Psi4 1.11 repeated ωB97M-V's single points for 56 small molecules drawn at random, from its own first guess and with no search for the electronic state. Of 99 adiabatic ionisation energies and affinities, 88 agree within 0.02 eV (about 0.2% of an ionisation energy, or 1% of an affinity), and 9 differ by over 0.1 eV. In 8 of those Psi4's total energies are the higher, as they would be if it stopped in a higher state. The median difference is 0.3 meV. ", "ionisation": {"vertical_ionisation_energy": {"eV": {"ωB97M-V": 9.45, "PBE0-D3(BJ)": 9.18, "r²SCAN-D4": 9.0, "B2GP-PLYP-D3(BJ)": 9.41}, "agreement": "They agree on its sign, and span 0.45 eV (5% of ωB97M-V's).", "of_which_eV": {"spin–orbit": 0.0}}, "adiabatic_ionisation_energy": {"eV": {"ωB97M-V": 8.44, "PBE0-D3(BJ)": 8.27, "r²SCAN-D4": 8.16, "B2GP-PLYP-D3(BJ)": 8.43}, "agreement": "They agree on its sign, and span 0.28 eV (3% of ωB97M-V's).", "of_which_eV": {"zero-point": -0.05, "spin–orbit": 0.0}}, "the_ion's_relaxation_from_the_neutral's_structure_in_ωB97M-V_eV": -0.97, "the_orbital_that_is_emptied_in_ωB97M-V": {"percent_on": {"C 2p": 69, "Ge 4p": 17, "H 1s": 10}, "rms_radius_Å": 2.1, "without_that_electron_it_is_a": "doublet"}}, "attachment": {"notes": ["At the neutral's structure, GeMe3(CH2tBu)⁻ isn't bound in these calculations, so no vertical affinity is given.", "No form of GeMe3(CH2tBu)⁻ was found that holds its electron and lies less than 1 eV above GeMe3(CH2tBu), in ωB97X-D3(BJ) and without zero-point energy."]}, "breaking": {"a_threshold_is": "The least energy that an electron has to bring, for two parts at rest in their lowest forms. An ion can appear later than that, since no barrier or rate of breaking is calculated, and attachment happens only at the molecule's resonances, which aren't calculated either. A negative threshold means that the step gives out energy. To break a bond into neutrals or an ion pair, an electron usually has to excite the molecule first, which can take several eV more than the energy given. Only the breaks that are listed were calculated, and another, such as one within a ligand or the loss of H2 or HX, may need less.", "breaks": [{"parts": [{"species": "GeMe2(CH2tBu)", "name": "dimethyl(neopentyl)germanium", "spins": {"GeMe2(CH2tBu)": "doublet", "GeMe2(CH2tBu)⁺": "singlet", "GeMe2(CH2tBu)⁻": "singlet"}, "in_ωB97M-V_eV": {"adiabatic ionisation energy": 5.98, "adiabatic electron affinity": 1.34}}, {"species": "CH3", "name": "methyl radical", "spins": {"CH3": "doublet", "CH3⁺": "singlet", "CH3⁻": "singlet"}, "in_ωB97M-V_eV": {"adiabatic ionisation energy": 9.74, "adiabatic electron affinity": 0.05}}], "thresholds": [{"bond dissociation energy at 0 K": "GeMe3(CH2tBu) → GeMe2(CH2tBu) + CH3", "eV": {"ωB97M-V": 3.39, "PBE0-D3(BJ)": 3.27, "r²SCAN-D4": 3.1, "B2GP-PLYP-D3(BJ)": 3.33}, "agreement": "They agree on its sign, and span 0.29 eV (9% of ωB97M-V's).", "of_which_eV": {"zero-point": -0.22, "spin–orbit": 0.0}}, {"dissociative ionisation": "e⁻ + GeMe3(CH2tBu) → GeMe2(CH2tBu)⁺ + CH3 + 2 e⁻", "eV": {"ωB97M-V": 9.37, "PBE0-D3(BJ)": 9.28, "r²SCAN-D4": 9.19, "B2GP-PLYP-D3(BJ)": 9.34}, "agreement": "They agree on its sign, and span 0.18 eV (2% of ωB97M-V's).", "of_which_eV": {"zero-point": -0.2, "spin–orbit": 0.0}, "dissociation_energy_of_GeMe3(CH2tBu)⁺_into_these_in_ωB97M-V_eV": 0.93}, {"dissociative ionisation": "e⁻ + GeMe3(CH2tBu) → GeMe2(CH2tBu) + CH3⁺ + 2 e⁻", "eV": {"ωB97M-V": 13.13, "PBE0-D3(BJ)": 13.27, "r²SCAN-D4": 13.25, "B2GP-PLYP-D3(BJ)": 13.11}, "agreement": "They agree on its sign, and span 0.16 eV (1% of ωB97M-V's).", "of_which_eV": {"zero-point": -0.18, "spin–orbit": 0.0}, "dissociation_energy_of_GeMe3(CH2tBu)⁺_into_these_in_ωB97M-V_eV": 4.69}, {"dissociative attachment": "e⁻ + GeMe3(CH2tBu) → GeMe2(CH2tBu)⁻ + CH3", "eV": {"ωB97M-V": 2.05, "PBE0-D3(BJ)": 2.07, "r²SCAN-D4": 1.85, "B2GP-PLYP-D3(BJ)": 2.07}, "agreement": "They agree on its sign, and span 0.22 eV (11% of ωB97M-V's).", "of_which_eV": {"zero-point": -0.3, "spin–orbit": 0.0}}, {"dissociative attachment": "e⁻ + GeMe3(CH2tBu) → GeMe2(CH2tBu) + CH3⁻", "eV": {"ωB97M-V": 3.34, "PBE0-D3(BJ)": 3.35, "r²SCAN-D4": 3.23, "B2GP-PLYP-D3(BJ)": 3.38}, "agreement": "They agree on its sign, and span 0.15 eV (4% of ωB97M-V's).", "of_which_eV": {"zero-point": -0.25, "spin–orbit": 0.0}}, {"ion pair": "e⁻ + GeMe3(CH2tBu) → GeMe2(CH2tBu)⁺ + CH3⁻ + e⁻", "eV": {"ωB97M-V": 9.32, "PBE0-D3(BJ)": 9.35, "r²SCAN-D4": 9.32, "B2GP-PLYP-D3(BJ)": 9.39}, "agreement": "They agree on its sign, and span 0.07 eV (1% of ωB97M-V's).", "of_which_eV": {"zero-point": -0.23, "spin–orbit": 0.0}}]}, {"parts": [{"species": "GeMe3", "name": "trimethylgermanium", "spins": {"GeMe3": "doublet", "GeMe3⁺": "singlet", "GeMe3⁻": "singlet"}, "in_ωB97M-V_eV": {"adiabatic ionisation energy": 6.23, "adiabatic electron affinity": 1.22}}, {"species": "CH2tBu", "name": "neopentyl radical", "spins": {"CH2tBu": "doublet", "CH2tBu⁺": "singlet", "CH2tBu⁻": "singlet"}, "in_ωB97M-V_eV": {"adiabatic ionisation energy, to CH2tBu⁺ (rearranged)": 6.37, "adiabatic electron affinity": 0.12}, "notes": ["CH2tBu⁺ has 1 stretched or broken C–C bond (2.40 Å) and 1 new C–C contact at a bonding distance (1.57 Å)."]}], "thresholds": [{"bond dissociation energy at 0 K": "GeMe3(CH2tBu) → GeMe3 + CH2tBu", "eV": {"ωB97M-V": 3.32, "PBE0-D3(BJ)": 3.18, "r²SCAN-D4": 3.0, "B2GP-PLYP-D3(BJ)": 3.3}, "agreement": "They agree on its sign, and span 0.32 eV (10% of ωB97M-V's).", "of_which_eV": {"zero-point": -0.19, "spin–orbit": 0.0}}, {"dissociative ionisation": "e⁻ + GeMe3(CH2tBu) → GeMe3⁺ + CH2tBu + 2 e⁻", "eV": {"ωB97M-V": 9.56, "PBE0-D3(BJ)": 9.44, "r²SCAN-D4": 9.37, "B2GP-PLYP-D3(BJ)": 9.55}, "agreement": "They agree on its sign, and span 0.19 eV (2% of ωB97M-V's).", "of_which_eV": {"zero-point": -0.19, "spin–orbit": 0.0}, "dissociation_energy_of_GeMe3(CH2tBu)⁺_into_these_in_ωB97M-V_eV": 1.12}, {"dissociative ionisation": "e⁻ + GeMe3(CH2tBu) → GeMe3 + CH2tBu⁺ (rearranged) + 2 e⁻", "eV": {"ωB97M-V": 9.69, "PBE0-D3(BJ)": 9.6, "r²SCAN-D4": 9.48, "B2GP-PLYP-D3(BJ)": 9.76}, "agreement": "They agree on its sign, and span 0.28 eV (3% of ωB97M-V's).", "of_which_eV": {"zero-point": -0.14, "spin–orbit": 0.0}, "dissociation_energy_of_GeMe3(CH2tBu)⁺_into_these_in_ωB97M-V_eV": 1.25}, {"dissociative attachment": "e⁻ + GeMe3(CH2tBu) → GeMe3⁻ + CH2tBu", "eV": {"ωB97M-V": 2.1, "PBE0-D3(BJ)": 2.08, "r²SCAN-D4": 1.87, "B2GP-PLYP-D3(BJ)": 2.14}, "agreement": "They agree on its sign, and span 0.27 eV (13% of ωB97M-V's).", "of_which_eV": {"zero-point": -0.26, "spin–orbit": 0.0}}, {"dissociative attachment": "e⁻ + GeMe3(CH2tBu) → GeMe3 + CH2tBu⁻", "eV": {"ωB97M-V": 3.2, "PBE0-D3(BJ)": 3.21, "r²SCAN-D4": 3.05, "B2GP-PLYP-D3(BJ)": 3.27}, "agreement": "They agree on its sign, and span 0.22 eV (7% of ωB97M-V's).", "of_which_eV": {"zero-point": -0.23, "spin–orbit": 0.0}}, {"ion pair": "e⁻ + GeMe3(CH2tBu) → GeMe3⁻ + CH2tBu⁺ (rearranged) + e⁻", "eV": {"ωB97M-V": 8.47, "PBE0-D3(BJ)": 8.5, "r²SCAN-D4": 8.35, "B2GP-PLYP-D3(BJ)": 8.6}, "agreement": "They agree on its sign, and span 0.25 eV (3% of ωB97M-V's).", "of_which_eV": {"zero-point": -0.21, "spin–orbit": 0.0}}]}], "notes": ["In ωB97M-V the lowest dissociative ionisation here is e⁻ + GeMe3(CH2tBu) → GeMe2(CH2tBu)⁺ + CH3 + 2 e⁻, at 9.37 eV. It's the lowest in the other methods too.", "In ωB97M-V the lowest dissociative attachment here is e⁻ + GeMe3(CH2tBu) → GeMe2(CH2tBu)⁻ + CH3, at 2.05 eV. It's the lowest in the other methods too."]}, "structures": [{"species": "GeMe3(CH2tBu)", "spin": "singlet", "in_ωB97X-D3(BJ)": {"parts": [{"part": "Ge", "count": 1, "Hirshfeld_charge_e": 0.39}, {"part": "Me", "count": 3, "distances_Å": {"Ge–C": 1.957}, "Hirshfeld_charge_e": -0.11}, {"part": "CH2tBu", "count": 1, "distances_Å": {"Ge–C": 1.967}, "Hirshfeld_charge_e": -0.08}], "angles_degrees": {"C–Ge–C": [106, 108, 109, 111, 115]}, "zero_point_energy_eV": 7.116, "atoms_Å": "Ge 0.000 0.000 0.000; C 0.078 0.236 1.941; H -0.078 -0.731 2.444; H 1.049 0.639 2.264; H -0.710 0.927 2.277; C 1.468 -1.170 -0.551; H 2.448 -0.764 -0.261; H 1.465 -1.331 -1.639; H 1.348 -2.149 -0.060; C -1.683 -0.901 -0.430; H -1.756 -1.864 0.100; H -2.543 -0.281 -0.135; H -1.756 -1.097 -1.511; C 0.820 3.990 -1.566; C 1.214 2.572 -1.120; C 2.020 2.665 0.184; C 2.084 1.937 -2.214; C -0.071 1.743 -0.909; H 0.223 4.497 -0.789; H 1.712 4.607 -1.765; H 0.216 3.958 -2.488; H 1.400 3.058 1.007; H 2.887 3.335 0.063; H 2.402 1.679 0.491; H 2.991 2.539 -2.391; H 1.532 1.873 -3.167; H 2.404 0.921 -1.940; H -0.787 2.333 -0.309; H -0.563 1.582 -1.884"}}, {"species": "GeMe3(CH2tBu)⁺", "spin": "doublet", "⟨S²⟩_in_ωB97M-V": 0.75, "starts_relaxed": {"by the learned potential": 28, "by DFT": 3}, "in_ωB97X-D3(BJ)": {"parts": [{"part": "Ge", "count": 1, "Hirshfeld_charge_e": 0.52, "Hirshfeld_spin": 0.19}, {"part": "Me", "count": 3, "distances_Å": {"Ge–C": 1.927}, "Hirshfeld_charge_e": 0.02, "Hirshfeld_spin": 0.04}, {"part": "CH2tBu", "count": 1, "distances_Å": {"Ge–C": 2.291}, "Hirshfeld_charge_e": 0.41, "Hirshfeld_spin": 0.69}], "angles_degrees": {"C–Ge–C": [96, 103, 106, 115, 116, 117]}, "zero_point_energy_eV": 7.069, "atoms_Å": "Ge 0.000 0.000 0.000; C 1.417 -0.015 -1.305; H 1.216 -0.734 -2.112; H 1.586 0.984 -1.730; H 2.339 -0.328 -0.786; C -0.661 -1.724 0.540; H -1.522 -1.651 1.217; H -0.909 -2.356 -0.323; H 0.169 -2.203 1.088; C 0.140 1.361 1.354; H 0.290 2.355 0.911; H 1.033 1.119 1.955; H -0.731 1.377 2.021; C -3.580 -0.678 -1.207; C -3.020 0.731 -0.986; C -3.722 1.717 -1.988; C -3.278 1.221 0.445; C -1.593 0.858 -1.405; H -3.143 -1.404 -0.508; H -4.668 -0.678 -1.043; H -3.396 -1.029 -2.235; H -3.390 2.755 -1.841; H -4.804 1.665 -1.786; H -3.552 1.427 -3.035; H -4.360 1.283 0.630; H -2.847 2.220 0.619; H -2.860 0.522 1.187; H -1.273 0.295 -2.294; H -1.126 1.850 -1.301"}}], "run_times": ["ωB97X-D3(BJ) relaxations of a neutral species, with its vibrations, and its single points in four functionals and with spin–orbit coupling, and its ions at that structure, its Hartree–Fock orbitals and its dipole in small fields, in PySCF (29 atoms): 1,146 s on 16 vCPUs (AMD EPYC).", "search over the ions' shapes, conformers and spins, with the learned potential OrbMol-v2, 5 runs (4 to 29 atoms): 24 to 210 s each on 4 vCPUs (AMD EPYC).", "ωB97X-D3(BJ) relaxations of a cation, with its vibrations, and its single points in four functionals and with spin–orbit coupling, in PySCF (29 atoms): 1,466 s on 16 vCPUs (AMD EPYC).", "ωB97X-D3(BJ) relaxations of an anion, in PySCF (29 atoms): 752 s on 16 vCPUs (AMD EPYC).", "search over shapes, conformers and spins, with the learned potential OrbMol-v2 (25 atoms): 80 s on 4 vCPUs (AMD EPYC).", "ωB97X-D3(BJ) relaxations of a neutral species, with its vibrations, and its single points in four functionals and with spin–orbit coupling, and its ions at that structure, its Hartree–Fock orbitals and its dipole in small fields, in PySCF (25 atoms): 1,493 s on 8 vCPUs (AMD EPYC).", "ωB97X-D3(BJ) relaxations of a cation, with its vibrations, and its single points in four functionals and with spin–orbit coupling, in PySCF (25 atoms): 762 s on 8 vCPUs (AMD EPYC).", "ωB97X-D3(BJ) relaxations of an anion, with its vibrations, and its single points in four functionals and with spin–orbit coupling, in PySCF (25 atoms): 1,015 s on 8 vCPUs (AMD EPYC).", "ωB97X-D3(BJ) relaxations of a neutral species, with its vibrations, and its single points in four functionals and with spin–orbit coupling, and its ions at that structure, its Hartree–Fock orbitals and its dipole in small fields, in PySCF, 3 runs (4 to 16 atoms): 35 to 777 s each on 4 vCPUs (AMD EPYC).", "ωB97X-D3(BJ) relaxations of a cation, with its vibrations, and its single points in four functionals and with spin–orbit coupling, in PySCF, 3 runs (4 to 16 atoms): 17 to 283 s each on 4 vCPUs (AMD EPYC).", "ωB97X-D3(BJ) relaxations of an anion, with its vibrations, and its single points in four functionals and with spin–orbit coupling, in PySCF, 3 runs (4 to 16 atoms): 29 to 432 s each on 4 vCPUs (AMD EPYC)."]}